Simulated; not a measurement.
{"formula": "Li3Cr2O5", "space_group": "P-1", "property": "Bader charges", "method": {"name": "r²SCAN+U (U = 1 eV on Cr), with Bader's analysis of the density", "program": "our DFT code", "known_error": "In our tests on over 100 crystals, our DFT code's and VASP's mean charges of an element differed by 0.01 e in the median, and by about 0.3 e at most, in perchlorates, where our DFT code's match a calculation with all the electrons."}, "notes": ["Sites are numbered by element in the order of the structure's list, and are given only where an element's atoms differ by 0.05 e or more.", "A Bader charge is not an oxidation state: in a salt it's usually smaller, and in an alloy it also counts how the atoms share the space.", "Our own script averages the atoms' charges, and gives any maximum of the density on a bond between two like atoms of a non-metal or metalloid to those atoms.", "The remaining notes are on the crystal's structure and ground state.", "In our tests on oxides, the gap in r²SCAN with a U missed measured ones by 0.5 eV on average, and was about as often too wide as too narrow.", "r²SCAN+U can choose the wrong magnetic order, or give one to a crystal that really has none."], "structure": {"cell": {"a": 4.979, "b": 5.024, "c": 7.637, "alpha": 70.93, "beta": 71.18, "gamma": 80.05}, "sites": [["Li", "1a", 0, 0, 0], ["Li", "1h", 0.5, 0.5, 0.5], ["Li", "2i", 0.0998, 0.5073, 0.2975], ["Li", "2i", 0.288, 0.4921, 0.8987], ["Cr", "2i", 0.2016, 0.9986, 0.6034], ["Cr", "2i", 0.3962, -0.0014, 0.1943], ["O", "2i", 0.0626, 0.2278, 0.1663], ["O", "2i", 0.15, 0.7748, 0.4416], ["O", "2i", 0.272, 0.2252, 0.7456], ["O", "2i", 0.3705, 0.774, 0.0515], ["O", "2i", 0.449, 0.2243, 0.3494]], "relaxed_in": "r²SCAN+U (U = 1 eV on Cr)", "starting_structure": "a guess, made by putting other elements into another crystal's structure, and relaxing or resizing it with learned potentials"}, "values": {"mean_charges_e": {"Li": 0.9, "Cr": 1.93, "O": -1.31}, "charges_of_unlike_sites_e": {"Cr1": 1.84, "Cr2": 2.03, "O1": -1.3, "O2": -1.33, "O3": -1.35, "O4": -1.26, "O5": -1.33}, "mean_basin_volumes_Å3": {"Li": 2.9, "Cr": 7.1, "O": 12.5}}, "ground_state": {"method": "r²SCAN+U", "program": "our DFT code", "energy_above_hull_meV_per_atom": 18, "magnetic_order": "antiferromagnetic"}, "run_times": {"this_property": ["Our DFT code, r²SCAN+U single point with Bader charges (40 atoms, 140 k-points, spin-polarised): 3.0 min on 16 vCPUs (Intel Xeon)."]}}